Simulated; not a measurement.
{"formula": "CsLi2(OH)3", "space_group": "P2_1/m", "property": "band gap under pressure", "method": {"name": "r²SCAN, from cells of slightly less and more volume with the shape and atoms relaxed, at 0 K", "program": "dft", "known_error": "In our tests of r²SCAN on nine mostly stiff crystals without moments, the gap's dE/d ln V was on average 1.0 eV from the measured one and its dE/dP 7 meV per GPa, though a soft crystal's error per GPa can be many times that."}, "notes": ["The remaining notes are on the crystal's structure and ground state.", "The gap in r²SCAN is typically 20 to 30% too narrow, by our tests."], "caution": "The crystal's structure or ground state is in some doubt; see the notes after the results.", "values": {"gap_slope_with_pressure_meV_per_GPa": 241, "gap_slope_with_log_volume_eV": -6.18, "least_direct_gap_slope_with_log_volume_eV": -6.18, "hydrostatic_bulk_modulus_GPa": 25.6}, "structure": {"cell": {"a": 6.353, "b": 5.291, "c": 6.32, "beta": 106.17}, "sites": [["Cs", "2e", 0.2253, 0.25, 0.3436], ["Li", "4f", 0.3155, 0.5036, 0.8497], ["O", "2e", 0.0906, 0.25, 0.8163], ["O", "2e", 0.5705, 0.25, 0.9022], ["O", "2e", 0.712, 0.25, 0.3818], ["H", "2e", -0.0314, 0.25, 0.878], ["H", "2e", 0.6157, 0.25, 0.7692], ["H", "2e", 0.8409, 0.25, 0.5067]], "relaxed_in": "r²SCAN", "starting_structure": "a measured one from the Crystallography Open Database"}, "ground_state": {"method": "r²SCAN", "program": "dft", "energy_above_hull_meV_per_atom": 0, "band_gap_eV": 5.12, "magnetic_order": "none"}, "notes_on_the_results": {"notes": ["With 2% less and more volume (steps of 0.02 in ln V), and the shape and atoms relaxed, the pressure changes by +0.54 and −0.49 GPa, which is a bulk modulus of 25.6 GPa. Each 1% of volume changes a by 0.40%, b by 0.11% and c by 0.59%, and the angles too.", "The r²SCAN gap changes by +127 meV when squeezed and by −120 meV when stretched, so dE/d ln V is −6.18 eV and dE/dP is 241.0 meV per GPa.", "The gap stays direct, so the least direct gap has nearly the same slope.", "The remaining notes are on the crystal's structure and ground state.", "Learned potentials relaxed some other structures of this formula and put them higher, and DFT didn't calculate them, so one may still be lower."]}, "run_times": {"this_property": ["r²SCAN relaxation in a fixed cell, 9 runs (18 atoms, 200 k-points): from 7 s (3 steps) to 19 s (5 steps) on 16 vCPUs (AMD EPYC), summing to 2.1 min.", "r²SCAN single point with band energies, 3 runs (18 atoms, bands at 68 k-points): from 5 s to 8 s (both of those: 54 k-points) on 16 vCPUs (AMD EPYC), summing to 19 s.", "Together these used 38 vCPU-minutes."]}}